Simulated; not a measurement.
{"formula": "La4SeS5", "space_group": "Immm", "property": "infrared spectrum", "method": {"name": "r²SCAN+rVV10, from the harmonic vibrations at Γ and the Born charges, with the response to a field in r²SCAN", "program": "dft", "known_error": "In our tests of r²SCAN on 200 measured infrared and Raman lines of 41 crystals, half of the frequencies were within 1.6% and nine in ten within 7%, soft ones worst, but no intensity was compared with a measurement."}, "notes": ["By symmetry, the optical modes are 4Ag + 2B1g + 2B2g + 4B3g, seen in Raman spectra alone; 5B1u + 5B2u + 4B3u, seen in infrared spectra alone; and Au, seen in neither.", "Only a few kinds of bond are examined in naming a mode's motion, so it may also stretch others.", "The lines are at their harmonic, transverse frequencies. Stability away from Γ wasn't calculated. Intensities are areas, averaged over directions and for a mole of the formula as it's written. A relative one has the largest as 100, and is null where symmetry forbids the line. Brackets give the direction of the field that is absorbed. Only the main shares of the kinetic energy are given.", "The remaining notes are on the crystal's structure and ground state.", "The gap in r²SCAN+rVV10 is typically 20 to 30% too narrow, by our tests."], "structure": {"cell": {"a": 4.342, "b": 7.987, "c": 16.594}, "sites": [["La", "4g", 0, 0.2378, 0], ["La", "4i", 0, 0, 0.2885], ["Se", "2c", 0.5, 0.5, 0], ["S", "2b", 0, 0.5, 0.5], ["S", "8l", 0, 0.2698, 0.1679]], "relaxed_in": "r²SCAN+rVV10", "starting_structure": "a calculated one from the Alexandria database"}, "values": {"infrared_active_lines": 14, "strongest_line_cm-1": 233, "its_intensity_km_per_mol": 1603, "total_intensity_km_per_mol": 5462, "highest_polar_longitudinal_frequency_cm-1": 325, "lines": [{"frequency_cm-1": 41, "symmetry": "B2u (∥ b)", "relative_intensity": 1, "raman_active": false, "kinetic_energy": "La 77%, S 18%"}, {"frequency_cm-1": 49, "symmetry": "B3u (∥ a)", "relative_intensity": 1, "raman_active": false, "kinetic_energy": "La 79%, S 16%"}, {"frequency_cm-1": 58, "symmetry": "B3g", "relative_intensity": null, "raman_active": true, "kinetic_energy": "La 85%"}, {"frequency_cm-1": 69, "symmetry": "B1u (∥ c)", "relative_intensity": 9, "raman_active": false, "kinetic_energy": "Se 84%, La 15%"}, {"frequency_cm-1": 78, "symmetry": "B2g", "relative_intensity": null, "raman_active": true, "kinetic_energy": "La 88%"}, {"frequency_cm-1": 82, "symmetry": "Ag", "relative_intensity": null, "raman_active": true, "kinetic_energy": "La 96%"}, {"frequency_cm-1": 89, "symmetry": "B1g", "relative_intensity": null, "raman_active": true, "kinetic_energy": "La 100%"}, {"frequency_cm-1": 89, "symmetry": "B1u (∥ c)", "relative_intensity": 3, "raman_active": false, "kinetic_energy": "S 87%"}, {"frequency_cm-1": 141, "symmetry": "B3g", "relative_intensity": null, "raman_active": true, "kinetic_energy": "S 57%, La 43%"}, {"frequency_cm-1": 146, "symmetry": "B1u (∥ c)", "relative_intensity": 2, "raman_active": false, "kinetic_energy": "La 87%"}, {"frequency_cm-1": 157, "symmetry": "B3u (∥ a)", "relative_intensity": 34, "raman_active": false, "kinetic_energy": "Se 79%, La 19%"}, {"frequency_cm-1": 157, "symmetry": "B2u (∥ b)", "relative_intensity": 31, "raman_active": false, "kinetic_energy": "Se 75%, La 20%"}, {"frequency_cm-1": 162, "symmetry": "Au", "relative_intensity": null, "raman_active": false, "kinetic_energy": "S 100%", "motion": "stretches La–S"}, {"frequency_cm-1": 168, "symmetry": "Ag", "relative_intensity": null, "raman_active": true, "kinetic_energy": "La 97%"}, {"frequency_cm-1": 172, "symmetry": "B3g", "relative_intensity": null, "raman_active": true, "kinetic_energy": "La 60%, S 40%", "motion": "stretches La–S"}, {"frequency_cm-1": 177, "symmetry": "B2u (∥ b)", "relative_intensity": 68, "raman_active": false, "kinetic_energy": "S 69%, La 29%", "motion": "stretches La–S"}, {"frequency_cm-1": 179, "symmetry": "B3u (∥ a)", "relative_intensity": 46, "raman_active": false, "kinetic_energy": "S 69%, La 27%", "motion": "stretches La–S"}, {"frequency_cm-1": 196, "symmetry": "B2g", "relative_intensity": null, "raman_active": true, "kinetic_energy": "S 88%", "motion": "stretches La–S"}, {"frequency_cm-1": 198, "symmetry": "B1g", "relative_intensity": null, "raman_active": true, "kinetic_energy": "S 100%", "motion": "stretches La–S"}, {"frequency_cm-1": 215, "symmetry": "Ag", "relative_intensity": null, "raman_active": true, "kinetic_energy": "S 93%", "motion": "stretches La–S"}, {"frequency_cm-1": 218, "symmetry": "B2u (∥ b)", "relative_intensity": 7, "raman_active": false, "kinetic_energy": "S 95%", "motion": "stretches La–S"}, {"frequency_cm-1": 233, "symmetry": "B1u (∥ c)", "relative_intensity": 100, "raman_active": false, "kinetic_energy": "S 84%, La 15%", "motion": "stretches La–S"}, {"frequency_cm-1": 234, "symmetry": "B3u (∥ a)", "relative_intensity": 30, "raman_active": false, "kinetic_energy": "S 93%", "motion": "stretches La–S"}, {"frequency_cm-1": 252, "symmetry": "B1u (∥ c)", "relative_intensity": 1, "raman_active": false, "kinetic_energy": "S 98%", "motion": "stretches La–S"}, {"frequency_cm-1": 268, "symmetry": "B3g", "relative_intensity": null, "raman_active": true, "kinetic_energy": "S 88%", "motion": "stretches La–S"}, {"frequency_cm-1": 270, "symmetry": "B2u (∥ b)", "relative_intensity": 6, "raman_active": false, "kinetic_energy": "S 93%", "motion": "stretches La–S"}, {"frequency_cm-1": 311, "symmetry": "Ag", "relative_intensity": null, "raman_active": true, "kinetic_energy": "S 100%", "motion": "stretches La–S"}]}, "ground_state": {"method": "r²SCAN+rVV10", "program": "dft", "energy_above_hull_meV_per_atom": 107, "magnetic_order": "none"}, "notes_on_the_results": {"notes": ["The Born charges, as means over directions and each element's atoms, are 4.12 for La, −2.69 for Se and −2.76 for S. A line's dipole needn't follow from the mean Born charges, since their principal values run from −3.30 to −1.97 for Se and from −4.20 to −1.00 for S."]}, "run_times": {"this_property": ["r²SCAN+rVV10 finite-difference Γ-point phonons with their ground state (10 atoms, 80 k-points): 89 s on 16 vCPUs (Intel Xeon).", "r²SCAN DFPT permittivity and Born charges with their ground state (10 atoms, 80 k-points, further k-points of its own for the field's response): 37 s on 16 vCPUs (Intel Xeon).", "Together these used 34 vCPU-minutes."]}}